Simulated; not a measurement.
{"formula": "Sc6Mg5Ge", "space_group": "Cmmm", "property": "electric field gradients and quadrupole couplings", "method": {"name": "r²SCAN", "program": "dft", "known_error": "In our tests on 74 crystals, none a known magnet or with a U, 83 quadrupole couplings lay typically 10% from the measured ones, but small ones can be far off, and in four salts with nearly degenerate d orbitals Fe's Mössbauer splittings were mostly 1.6 to 3 times too large."}, "notes": ["The gradients are for atoms at rest. Vzz is the tensor's principal value of largest size. A coupling is the size of eQVzz/h, for the isotope's tabulated quadrupole moment Q (Stone, IAEA, INDC(NDS)-0833, 2021). A site's number counts its element's sites in the structure's order.", "The gradients are those of the magnetic state, whose order, uneven filling of the orbitals or slight distortion can give a site a gradient or an asymmetry that the structure's symmetry forbids. Where it makes a site's atoms differ, the largest is given. An NQR line leaves out the hyperfine field of that order, which would split it."], "caution": "Some of these results are doubtful; see the notes after them.", "structure": {"cell": {"a": 5.027, "b": 15.135, "c": 6.979}, "sites": [["Sc", "4k", 0, 0, 0.2635], ["Sc", "8n", 0, 0.3422, 0.258], ["Mg", "2b", 0.5, 0, 0], ["Mg", "4i", 0, 0.1693, 0], ["Mg", "4j", 0, 0.1767, 0.5], ["Ge", "2c", 0.5, 0, 0.5]], "relaxed_in": "r²SCAN", "starting_structure": "a guess, made by putting other elements into a known structure and scaling its cell"}, "values": {"sites": {"Sc1": {"Vzz_1e21_V_per_m2": -0.89, "asymmetry": 0.67, "Vzz_axis": "at 86° to its shortest bond (to Ge)", "isotope": "45Sc", "quadrupole_coupling_size_MHz": 4.76, "highest_NQR_line_MHz": 0.971}, "Sc2": {"Vzz_1e21_V_per_m2": -0.53, "asymmetry": 0.56, "Vzz_axis": "along c", "isotope": "45Sc", "quadrupole_coupling_size_MHz": 2.84, "highest_NQR_line_MHz": 0.589}, "Mg1": {"Vzz_1e21_V_per_m2": 1.31, "asymmetry": 0.09, "isotope": "25Mg", "quadrupole_coupling_size_MHz": 6.32, "highest_NQR_line_MHz": 1.89}, "Mg2": {"Vzz_1e21_V_per_m2": -0.04, "asymmetry": 0.64, "isotope": "25Mg", "quadrupole_coupling_size_MHz": 0.206, "highest_NQR_line_MHz": 0.058}, "Mg3": {"Vzz_1e21_V_per_m2": 0.25, "asymmetry": 0.8, "isotope": "25Mg", "quadrupole_coupling_size_MHz": 1.2, "highest_NQR_line_MHz": 0.328}, "Ge": {"Vzz_1e21_V_per_m2": -2.0, "asymmetry": 0.84, "isotope": "73Ge", "quadrupole_coupling_size_MHz": 9.49, "highest_NQR_line_MHz": 1.49}}}, "ground_state": {"method": "r²SCAN", "program": "dft", "energy_above_hull_meV_per_atom": 62, "magnetic_order": "antiferromagnetic", "kind_of_order_is_decided_in_this_method": false}, "notes_on_the_results": {"notes": ["At Mg1, Mg2, Mg3 and Ge, a coarser mesh of k-points may change the gradient by up to a quarter, or by 0.04 × 10²¹ V/m² where it is small.", "Where the asymmetry is near 1, Vzz's sign and axis say little.", "The remaining notes are on the crystal's structure and ground state.", "The magnetic order is undecided, since the lowest states are too close to rank with confidence. Only some starts reach its moments, and DFT often gives such a metal moments that the real one lacks, so this one's may not be real.", "In its magnetic order, a distortion strains the crystal by up to 0.6%, which is averaged out in the structure that is given."]}, "run_times": {"this_property": ["r²SCAN single point with electric field gradients, 2 runs (24 atoms, spin-polarised): 2.1 min (180 k-points) and 2.8 min (392 k-points) on 16 vCPUs (AMD EPYC)."]}}